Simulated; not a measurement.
{"formula": "Fr2AgSbBr6", "space_group": "Fm-3m", "property": "Mössbauer parameters", "of": {"nucleus": "121Sb"}, "method": {"name": "r²SCAN+rVV10", "program": "dft", "known_error": "In our tests its isomer shifts missed 16 measured ones by 0.5 mm/s on average, and its quadrupole couplings missed 83 measured ones of various elements, three of them Sb's, by 10% in the median."}, "notes": ["The parameters are for atoms at rest. Velocities are for the γ ray of 37.13 keV.", "The isomer shift is against InSb, from the density at the nucleus by a straight line that is fitted to the measured shifts of 16 sites. In our tests that line put InSb itself at +0.47 mm/s, and not at zero. How well it ranks similar crystals hasn't been tested.", "The values leave out spin–orbit coupling.", "The remaining notes are on the crystal's structure and ground state.", "Nearly all the compounds of Fr from which the hull is built are copies of like elements' compounds, so a missing competing phase is likelier than usual.", "r²SCAN+rVV10 puts Cu's and Ag's filled d levels too high, so such a compound's gap is typically 1 to 2 eV too narrow, and can close."], "structure": {"cell": {"a": 11.17}, "sites": [["Fr", "8c", 0.25, 0.25, 0.25], ["Ag", "4a", 0, 0, 0], ["Sb", "4b", 0.5, 0.5, 0.5], ["Br", "24e", 0.2498, 0, 0]], "relaxed_in": "r²SCAN+rVV10", "starting_structure": "a guess, made by putting other elements into another crystal's structure, with its cell estimated from like compounds, by learned potentials and a fit to DFT's volumes"}, "values": {"sites": {"Sb": {"isomer_shift_mm_per_s": -9.2, "quadrupole_coupling_mm_per_s": 0}}}, "ground_state": {"method": "r²SCAN+rVV10", "program": "dft", "energy_above_hull_meV_per_atom": 0, "magnetic_order": "none"}, "notes_on_the_results": {"notes": ["By Löwdin's projections, Sb's valence shell holds 1.95 s and 2.16 p electrons. These counts move charge from anions to cations, so they compare only between sites with like neighbours, and to about 0.03 electron. In a few test crystals an s electron was worth about −19 mm/s of shift, and a p electron +1."]}, "run_times": {"this_property": ["r²SCAN+rVV10 single point with electric field gradients (10 atoms, 5×5×5 k-mesh): 21 s on 4 vCPUs (Intel Xeon).", "r²SCAN+rVV10 single point (10 atoms, 5×5×5 k-mesh): 23 s on 4 vCPUs (Intel Xeon).", "Together these used 2.9 vCPU-minutes."]}}